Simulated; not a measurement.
{"formula": "MoO3", "space_group": "Pnma", "property": "point defect", "of": {"defect": "interstitial Cu"}, "method": {"name": "HSE06 supercell at one k-point, with the atoms relaxed from where r²SCAN+rVV10 left them after a search in PBEsol, and corrected for its size, with r²SCAN+rVV10's changes of energy in a larger supercell of 256 atoms", "program": "VASP 6.6.1, with our DFT code for the band gap and the permittivities, and pydefect 0.10.1 for the correction", "known_error": "This sort of defect wasn't checked systematically, but donors' levels deeper than 0.1 eV were 0.3 eV from measured ones on average, and anion vacancies' 0.5 eV; those tests had no larger supercell and no relaxation in the hybrid."}, "notes": ["Charges from +3 to −1 were calculated, in a supercell of 128 atoms whose images lie 10.7 Å apart. There, at one mean-value k-point, away from Γ, VASP relaxed 29 defect structures with PBEsol, and then, with r²SCAN+rVV10, the best at each charge that the defect held. A relaxation stops, often at its first step in the second functional, once it is predicted to gain under 4 meV more in the first or 8 meV in the second, and that gain is counted. One that runs out of steps may have up to 50 meV left. The size correction (after Kumagai and Oba) uses a static permittivity of 7 to 29 by axis.", "Each charge's spin was chosen in PBEsol, at a k-point that splits degenerate levels, so a higher one may be the true one. Only its likeliest places were calculated, so a lower one may have been missed. Only the nearest neighbours are listed, so longer bonds may be left out.", "In such a compound of Mo, HSE06's gap may be too wide as well as too narrow, and the levels' depths err with it.", "The remaining notes are on the crystal's structure and ground state.", "A real form can lie above another if it is made at high pressure or temperature. DFT can also misrank two forms, as r²SCAN puts rutile above anatase, and hcp Co above bcc.", "The gap in r²SCAN+rVV10 is typically 20 to 30% too narrow, by our tests."], "caution": "Some of these results are doubtful; see the notes after them.", "structure": {"cell": {"a": 13.767, "b": 3.677, "c": 3.906}, "sites": [["Mo", "4c", 0.105, 0.25, 0.0779], ["O", "4c", 0.0889, 0.25, 0.5206], ["O", "4c", 0.2256, 0.25, 0.0345], ["O", "4c", 0.4338, 0.25, 0.4999]], "relaxed_in": "r²SCAN+rVV10", "starting_structure": "a measured one from the Crystallography Open Database"}, "values": {"host_band_gap_eV": 3.54, "stable_charges": [3, 2, 1, 0], "further_charges_may_be_stable": true, "transition_levels": [{"charges": "+3/+2", "above_valence_band_eV": 0.0, "below_conduction_band_eV": 3.54}, {"charges": "+2/+1", "above_valence_band_eV": 2.23, "below_conduction_band_eV": 1.32}, {"charges": "+1/0", "above_valence_band_eV": null, "below_conduction_band_eV": null}], "capture_of_a_carrier": {"charge_before": 1, "captures": "hole", "zero_phonon_line_eV": 2.23, "relaxation_energy_eV": 1.08, "mean_phonon_energy_meV": 67, "huang_rhys_factor": null, "classical_barrier_to_nonradiative_capture_eV": 0.3, "emission_peak_if_radiative_eV": 1.15, "emission_width_at_300_K_eV": 0.68}}, "ground_state": {"method": "r²SCAN+rVV10", "program": "our DFT code", "energy_above_hull_meV_per_atom": 24, "magnetic_order": "none"}, "notes_on_the_results": {"notes": ["VASP then relaxed the perfect cell and five of the defect's structures in HSE06, on the same lattice but without dispersion forces. The perfect cell's atoms moved by up to 0.06 Å, which gained 0.97 eV, and the defect's structures were given the same moves beforehand. The valence-band top is the perfect cell's highest level, moved by r²SCAN's step from its k-point to the true top. The gap of 3.54 eV is HSE06's by our DFT code on r²SCAN's structure, plus the 0.27 eV by which relaxing widened it at the cell's k-point.", "A carrier that is widely spread in r²SCAN isn't shown to be localised in the hybrid. In so small a cell its exchange with itself and the size correction then make its level too deep, so that isn't settled.", "With r²SCAN+rVV10, VASP also relaxed the states that are stable or nearly so in a larger supercell, of 256 atoms whose images lie 15.6 Å apart, and corrected them likewise. That changed their energies by +0.24 eV at +3, +0.09 eV at +2, +0.01 eV at +1 and +0.05 eV at 0. HSE06 wasn't run in that cell, and its energies at those charges are given the same changes. A still larger cell might move a level by up to as much again, either way.", "As the Fermi level rises through the gap, the defect's charge goes from +3 to +2, then +1, then 0. (+3/+2) lies 0.00 eV above the valence-band top and 3.54 eV below the conduction-band bottom. (+2/+1) lies 2.23 eV above the valence-band top and 1.32 eV below the conduction-band bottom. (+1/0) isn't settled, and came out 3.21 eV above the valence-band top and 0.33 eV below the conduction-band bottom. No negative state was found to be stable in the gap.", "Counting from the valence-band top, the study from r²SCAN+rVV10's energies, in HSE06's gap of 3.27 eV on r²SCAN's structure, has (+3/+2) at 0.45 eV; (+2/+1) at 1.85 eV; (+1/0) at 3.16 eV.", "At a charge of +1, it has 4 O at 1.92 to 2.06 Å. At a charge of 0, with one unpaired electron and 52% of the atoms' spin on three Mo, it has 4 O at 1.88 to 2.19 Å. At a charge of +2, with one unpaired electron and 69% of the atoms' spin on one Cu, it has 5 O at 1.89 to 2.06 Å. At a charge of +3, it has 5 O at 1.80 to 2.11 Å.", "The defect's own relaxation in HSE06 gained 0.08 eV at +3, 0.03 eV at +2, 0.03 eV at +1 and 0.04 eV at 0.", "At a charge of +1 the defect can capture a hole from the valence-band top, which frees 2.23 eV. The atoms then move, by 4.7 amu^½ Å in mass-weighted distance, and give 1.08 eV to phonons, so the emission peaks at 1.15 eV. Of that relaxation, 0.27 eV is the correction for the cell's size, mostly for the ions' polarisation beyond it. The motion and its forces are only those within the cell. By the forces that set off that motion, the phonons' mean energy is 67 meV, and so the Huang–Rhys factor is 16. That makes the band 0.63 eV wide at half its height in the cold, and 0.68 eV at 300 K. The two states' parabolas cross 0.30 eV up, which is the classical barrier to capture without light. Any error in HSE06's gap passes into these energies. Stiff modes rule the phonons' mean energy, and far softer ones the atoms' motion, so that Huang–Rhys factor can't be trusted. In our one test, HSE06 put the emission of C in GaN 0.6 eV too low.", "Where Cu has a partly filled d or f shell, its levels are less sure, since its starting structures and spins are r²SCAN's, and a hybrid too can misplace such a shell. That near the valence-band top, and at so high a charge, (+3/+2) may not lie in the gap at all, given the error of the correction for the cell's size.", "These further numbers aren't settled. A state at a charge of −1 isn't counted, since a carrier is held only weakly or loosely, and a distortion that wasn't calculated might trap it. If it is counted, then by HSE06's own states, at +3, +2, +1, 0 and −1, (0/−1) lies 0.27 eV below the conduction-band bottom.", "The remaining notes are on the crystal's structure and ground state.", "The crystal lies 24 meV per atom above another structure of this formula, in space group P2_1/c."]}, "run_times": {"this_property": ["Our DFT code, r²SCAN single point, 2 runs (16 atoms): 12 s (50 k-points) and 14 s (196 k-points) on 4 vCPUs (Intel Xeon).", "Our DFT code, r²SCAN single point with band energies, 3 runs (16 atoms): from 7 s (50 k-points, bands at 8 k-points) to 12 s (120 k-points, bands at 4 k-points) on 4 vCPUs, summing to 29 s.", "Our DFT code, HSE06 single point with band energies (16 atoms, 50 k-points, bands at 5 k-points): 41 s on 16 vCPUs (AMD EPYC).", "Our DFT code, r²SCAN DFPT Γ-point phonons, permittivity and Born charges with their ground state (16 atoms, 50 k-points, further k-points of its own for the field's response): 2.6 min on 4 vCPUs (Intel Xeon Platinum 8488C).", "pydefect, finite-size charge corrections, 39 runs: 2 to 4 s each on 4 vCPUs, summing to 2.0 min.", "Its runs, timed or not, include those on the perfect crystal, and the semilocal search for the defect's structures."]}}